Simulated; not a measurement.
{"formula": "Mg4P2O", "space_group": "I4/mmm", "property": "refractive index and optical absorption", "method": {"name": "r²SCAN by independent particles, moved to HSE06's gap, without excitons, local fields, phonons or spin–orbit coupling", "program": "dft", "known_error": "In our tests on 54 crystals with direct gaps over 1.2 eV, it missed the refractive index measured below the gap by 3% on average, while Abbe numbers were about a quarter too high, and absorption near the edge was often only half the measured."}, "notes": ["The onsets share the error of HSE06's gap. In our tests on 150 semiconductors to which it gave 1 to 4 eV, HSE06 missed the measured gap by 0.3 eV on average, and was up to about 1 eV too narrow in ionic ones.", "Coordinates of k are in the reciprocal axes of the conventional cell.", "The remaining notes are on the crystal's structure and ground state.", "The gap in r²SCAN is typically 20 to 30% too narrow, by our tests."], "structure": {"cell": {"a": 4.018, "c": 13.427}, "sites": [["Mg", "4c", 0, 0.5, 0], ["Mg", "4e", 0, 0, 0.171], ["P", "4e", 0, 0, 0.3614], ["O", "2a", 0, 0, 0]], "relaxed_in": "r²SCAN", "starting_structure": "a guess, made by putting other elements into another crystal's structure, and relaxing or resizing it with learned potentials"}, "values": {"refractive_index_at_long_wavelengths": 2.68, "electronic_permittivity": 7.18, "refractive_index_at_589_nm": 2.89, "refractive_index_at_589_nm_by_polarisation": {"across c": 2.9, "along c": 2.89}, "birefringence_at_long_wavelengths": 0.001, "birefringence_at_589_nm": 0.006, "abbe_number": null, "onset_of_direct_absorption_at_1_per_μm_eV": 3.14, "onset_above_band_gap_eV": 0.91, "onset_of_direct_absorption_at_10_per_μm_eV": 3.49, "direct_absorption_at_589_nm_per_μm": 0, "efficiency_of_an_ideal_solar_cell_0.5_μm_thick_by_direct_absorption_percent": 3.5}, "ground_state": {"method": "r²SCAN", "program": "dft", "energy_above_hull_meV_per_atom": 94, "magnetic_order": "none"}, "notes_on_the_results": {"notes": ["Every transition is moved up by 0.21 eV, which makes the least direct gap 2.60 eV, as in HSE06. The band gap in HSE06 is 2.24 eV, and without phonons nothing is absorbed between the two.", "The transition across r²SCAN's least direct gap, at the zone-boundary point k = (0, 0, 1), is forbidden or nearly so: its Kane energy 2|p|²/m is under 0.01 eV. The first transition at that point whose mean Kane energy is 1 eV or more lies 0.55 eV higher.", "Direct absorption that is under 1 per μm, but can still matter in a thick piece, begins at the least direct gap of 2.60 eV.", "Some polarisation reaches 1 per μm at 3.10 eV, and at 3.26 eV all of them do, a spread of 0.15 eV. By axis, it is first reached at 3.10 eV across c and 3.26 eV along c.", "Up to 10 eV, the mean ε₂, smoothed by 0.1 eV, has a peak of 20 at 4.7 eV.", "The mean index rises by 0.1886 from 656 to 486 nm, for an Abbe number of 10.1, which doesn't count, since the crystal absorbs at or near those wavelengths.", "Sunlight (AM1.5G) offers 10.0 mA/cm² above the band gap of 2.24 eV, of which a film 500 nm thick on a mirror, with no reflection at its front, absorbs 2.0 by direct transitions. With only the radiative loss of a perfect absorber with that gap, a film's efficiency would be 3.5%. With so indirect a gap a real film also absorbs with a phonon's help, as silicon does, and could be far more efficient."]}, "run_times": {"this_property": ["HSE06 single point with band energies (7 atoms, 147 k-points, bands at 6 k-points): 13 s on 16 vCPUs (AMD EPYC).", "r²SCAN single point with independent-particle optics (7 atoms, 147 k-points, 52 bands, k·p interpolation between the k-points): 20 s on 4 vCPUs (AMD EPYC).", "r²SCAN single point with independent-particle optics (7 atoms, 147 k-points, 1 k-point for the optics, 11 empty bands): 6 s on 4 vCPUs (AMD EPYC).", "Together these used 5.2 vCPU-minutes."]}}